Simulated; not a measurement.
{"formula": "CoSi2", "space_group": "Fm-3m", "property": "sound speeds, the Debye temperature, and rough estimates of the thermal conductivity", "method": {"name": "Christoffel's equation for sound, starting from the crystal as relaxed in OFR2", "program": "VASP 6.6.1", "run_in": "OFR2", "by_quantity": ["Debye temperature, longitudinal speed of sound, transverse speed of sound: OFR2, from the elastic constants"], "in_general": "The elastic constants, from strained cells in the ground state's own method, give the speeds and the Debye temperature. Cahill's model gives the conductivity of a glass, and Slack's formula a rough one for the crystal, with no scattering calculated and the anharmonicity guessed from Poisson's ratio. In our test on 51 measured crystals, with r²SCAN's elastic constants, Slack's was typically off by a factor of 2.6, either way. The ground state's own program gives the stresses. Our own scripts fit the elastic constants to them, and apply the published formulas."}, "structure": {"cell": {"a": 5.314}, "sites": [["Co", "4a", 0, 0, 0], ["Si", "8c", 0.25, 0.25, 0.25]], "relaxed_in": "OFR2", "starting_structure": "a measured one from the Crystallography Open Database"}, "values": {"longitudinal_sound_speed_of_a_polycrystal_in_km/s": 7.66, "shear_sound_speed_of_a_polycrystal_in_km/s": 3.86, "Debye_mean_of_the_sound_speeds_in_km/s": 4.3, "highest_sound_speed_in_any_direction_in_km/s": 8.04, "lowest_sound_speed_in_any_direction_in_km/s": 3.18, "acoustic_impedance_of_a_polycrystal_in_MRayl": 39.0, "Debye_temperature_from_the_elastic_constants_in_K": 552, "least_lattice_thermal_conductivity_at_300_K_by_Cahill's_model_in_W/(m_K)": 1.25, "lattice_thermal_conductivity_at_300_K_by_Slack's_formula_in_W/(m_K)": null}, "notes_on_the_results": {"notes": ["Sound, from the elastic constants by VASP's OFR2: in a polycrystal 7.66 km/s lengthwise and 3.86 in shear, from a bulk modulus of 198 GPa, a shear modulus of 75.9 GPa and a density of 5.09 g/cm³. Its acoustic impedance is 39.0 MRayl.", "The three waves' speeds in km/s are 7.23, 4.40 and 4.40 along a. Over all directions they range from 3.18 to 8.04.", "Debye temperature: 552 K, from a mean speed of 4.30 km/s, which is over the single crystal's directions and weights the slowest waves most.", "Cahill's model gives 1.25 W/(m K) at 300 K for the conductivity that its lattice would have as a glass, which is roughly the least that it could have.", "In OFR2 it is a metal, whose electrons carry and scatter heat, so Slack's estimate is left out."]}, "run_times": {"this_calculation": ["The learned potential PET-OMat, finite-difference Hessian to precondition DFT's relaxation, 2 runs (3 atoms): 13 s each on 4 vCPUs (AMD EPYC).", "VASP, OFR2 relaxation in a fixed cell for the elastic constants, 2 runs (3 atoms, 20×20×20 k-mesh, 3 steps): 3.4 to 5.0 min each on 16 vCPUs (AMD EPYC).", "Together these used 2.3 vCPU-hours."]}}